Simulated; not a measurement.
{"formula": "Cu3CdCl8", "space_group": "C2/m", "property": "Bader charges", "method": {"name": "r²SCAN+U+rVV10 (U = 3 eV on Cu), with Bader's analysis of the density", "program": "our DFT code", "known_error": "In our tests on over 100 crystals, our DFT code's and VASP's mean charges of an element differed by 0.01 e in the median, and by about 0.3 e at most, in perchlorates, where our DFT code's match a calculation with all the electrons."}, "notes": ["Sites are numbered by element in the order of the structure's list, and are given only where an element's atoms differ by 0.05 e or more.", "A Bader charge is not an oxidation state: in a salt it's usually smaller, and in an alloy it also counts how the atoms share the space.", "Our own script averages the atoms' charges, and gives any maximum of the density on a bond between two like atoms of a non-metal or metalloid to those atoms.", "The remaining notes are on the crystal's structure and ground state.", "In our tests on five chlorides and bromides, the gap in r²SCAN with a U was up to 1.5 eV too narrow.", "r²SCAN+U+rVV10 can choose the wrong magnetic order, or give one to a crystal that really has none."], "caution": "The crystal's structure or ground state is in some doubt; see the notes after the results.", "structure": {"cell": {"a": 12.812, "b": 6.883, "c": 6.894, "beta": 120.1}, "sites": [["Cu", "2a", 0, 0, 0], ["Cu", "4f", 0.25, 0.25, 0.5], ["Cd", "2b", 0, 0.5, 0], ["Cl", "4i", 0.2612, 0, 0.2874], ["Cl", "4i", 0.2509, 0, 0.7311], ["Cl", "8j", -0.0013, 0.2265, 0.2429]], "relaxed_in": "r²SCAN+U+rVV10 (U = 3 eV on Cu)", "starting_structure": "a calculated one from the Alexandria database"}, "values": {"mean_charges_e": {"Cu": 1.02, "Cd": 1.2, "Cl": -0.53}, "charges_of_unlike_sites_e": {"Cl1": -0.51, "Cl2": -0.51, "Cl3": -0.55}, "mean_basin_volumes_Å3": {"Cu": 11.0, "Cd": 15.4, "Cl": 26.8}}, "ground_state": {"method": "r²SCAN+U+rVV10", "program": "our DFT code", "energy_above_hull_meV_per_atom": 31, "magnetic_order": "antiferromagnetic"}, "notes_on_the_results": {"notes": ["The remaining notes are on the crystal's structure and ground state.", "In its magnetic order, a distortion shifts atoms by up to 0.01 Å, which is averaged out in the structure that is given."]}, "run_times": {"this_property": ["Our DFT code, r²SCAN+U+rVV10 single point with Bader charges (24 atoms, 72 k-points, spin-polarised): 2.5 min on 16 vCPUs (Intel Xeon)."]}}